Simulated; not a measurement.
{"formula": "Hf4GaAlC2", "space_group": "P-6m2", "property": "plasma frequency and Fermi velocity", "method": {"name": "r²SCAN", "program": "The DFT code and BoltzTraP2 26.3.1", "known_error": "In our tests on 28 metals, its plasma frequencies missed the measured ones by 13% in the median and were mostly too high, most of all in the magnets Fe and FeSn, at 1.7 and 2.6 times the measured."}, "notes": ["BoltzTraP2 interpolated the bands from 320 irreducible k-points. The sums over the Fermi surface are at 300 K, without spin–orbit coupling. The plasma frequency is Drude's, unscreened. All electrons are taken to have one mean free path λ, which isn't calculated. Correlations that make electrons heavier are left out."], "structure": {"cell": {"a": 3.272, "c": 14.127}, "sites": [["Hf", "2g", 0, 0, 0.3352], ["Hf", "2h", "1/3", "2/3", 0.1586], ["Ga", "1a", 0, 0, 0], ["Al", "1d", "1/3", "2/3", 0.5], ["C", "2i", "2/3", "1/3", 0.2464]], "relaxed_in": "r²SCAN", "starting_structure": "a calculated one, made by putting other elements into a structure from the Materials Project or the Crystallography Open Database and relaxing it with the learned potential PET-OMat"}, "values": {"plasma_frequency_eV": 4.21, "rms_fermi_velocity_1e5_m_per_s": 6.36, "resistivity_times_mean_free_path_1e-16_ohm_m2": 18.4, "lowest_plasma_frequency_eV": 2.01, "highest_plasma_frequency_eV": 4.96, "resistivity_times_mean_free_path_along_best_axis_1e-16_ohm_m2": 13.7, "resistivity_times_mean_free_path_along_worst_axis_1e-16_ohm_m2": 59.2}, "ground_state": {"method": "r²SCAN", "program": "dft", "energy_above_hull_meV_per_atom": 27, "magnetic_order": "none"}, "notes_on_the_results": {"notes": ["The plasma frequency is 4.96 eV in the ab plane and 2.01 along c, with a root mean square of 4.21. On their own k-mesh, these sums have 0.28 states per eV and atom at the Fermi level.", "The resistivity times λ is 13.7 × 10⁻¹⁶ Ω m² in the ab plane and 59.2 along c, with a harmonic mean of 18.4."]}, "run_times": {"this_property": ["r²SCAN single point with band energies, 2 runs (8 atoms, 432 k-points): 23 s (bands at 72 k-points) and 30 s (bands at 132 k-points) on 4 vCPUs (AMD EPYC).", "r²SCAN single point with band energies, 3 runs (8 atoms, 432 k-points, bands at 320 k-points): 17 to 19 s each on 16 vCPUs (AMD EPYC), summing to 55 s.", "BoltzTraP2, band interpolation and Boltzmann transport, 3 runs (8 atoms, 5 bands): from 6 s (72 irreducible k-points) to 6 s (320 irreducible k-points) on 4 vCPUs (AMD EPYC), summing to 18 s.", "Together these used 19 vCPU-minutes."]}}